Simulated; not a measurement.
{"formula": "Mg2FeF6", "space_group": "P4_2/mnm", "property": "magnetic ground state among collinear orders", "method": {"name": "r²SCAN+U (U = 2.5 eV on Fe)", "program": "dft", "known_error": "On oxides and halides with a U in our tests, it told rightly whether a magnet has a net moment or is an antiferromagnet in 158 of 184, missed measured ordered moments by 0.3 μB on average, and gave an order to 10 of 11 that really have none. Its competing phases and elements may have used one too. Put on one zero, their energies agreed within 0.13 meV per atom in nine of ten, but about one magnetic run in fifty ended in another state."}, "notes": ["The moments are spins alone, and a site's is that within a sphere whose radius is about 0.4 of its atom's shortest bond.", "A label such as F1 counts that element's sites, in the structure's order.", "In our tests on five chlorides and bromides, the gap in r²SCAN with a U was up to 1.5 eV too narrow. We have tested no fluoride, whose gap may be several eV too narrow."], "caution": "Some of these results are doubtful; see the notes after them.", "values": {"magnetic_order": "ferromagnetic", "kind_of_order_is_decided_in_this_method": false, "net_moment_μB_per_formula_unit": 4.0, "magnetisation_T": 0.46, "site_moments_μB": {"Fe": 3.48, "F1": 0.04}, "list_of_orders": [{"order": "spins opposed in half of the Fe–Fe pairs at 4.66 Å and half at 5.73 Å", "energy_meV_per_magnetic_atom": -0.2}, {"order": "parallel spins", "energy_meV_per_magnetic_atom": 0}, {"order": "spins opposed in all of the Fe–Fe pairs at 4.66 Å and half at 5.73 Å", "energy_meV_per_magnetic_atom": 0.1}, {"order": "spins opposed in none of the Fe–Fe pairs at 4.66 Å and half at 5.73 Å", "energy_meV_per_magnetic_atom": 0.1}]}, "structure": {"cell": {"a": 4.662, "c": 9.37}, "sites": [["Mg", "4e", 0, 0, 0.3323], ["Fe", "2a", 0, 0, 0], ["F", "4f", 0.3075, 0.3075, 0], ["F", "8j", 0.2988, 0.2988, 0.326]], "relaxed_in": "r²SCAN+U (U = 2.5 eV on Fe)", "starting_structure": "a calculated one from the Alexandria database"}, "ground_state": {"method": "r²SCAN+U", "program": "dft", "energy_above_hull_meV_per_atom": 6}, "notes_on_the_results": {"notes": ["By their coarse meshes of k-points, the list's energies can be several meV off.", "The lowest orders that were compared lie within 1 meV per magnetic atom of each other, so in this method the crystal would order only below about 10 K, if at all, unless other pairs of spins couple more strongly.", "The magnetic order is undecided, since the lowest states are too close to rank with confidence. One of them has opposed spins and no net moment, and the values are for another.", "No state is clearly lower than this one, of those found from six collinear starts. The list's distances and energies, per Fe, are from rougher runs with fewer k-points, on the structure relaxed from parallel spins. With the full k-points, and relaxed only where that promised a gain, the best other state lies 0.2 meV per Fe lower. That is so slight that parallel spins are shown by convention. The list leaves out further states, from +0.2 up.", "The electrons with a U may settle in several states, and this is the lowest that a search found in this cell."]}}